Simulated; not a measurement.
{"formula": "Ag3PO4", "space_group": "P-43n", "property": "elastic stiffness", "method": {"name": "r²SCAN, from the stresses under small strains with the atoms relaxed, at 0 K", "program": "dft", "known_error": "In our tests of r²SCAN on semiconductors and insulators without moments, the bulk modulus was typically 6% from the measured one (167 crystals), and the shear modulus 4%, mostly too high (57)."}, "notes": ["The remaining notes are on the crystal's structure and ground state.", "A real form can lie above another if it is made at high pressure or temperature. DFT can also misrank two forms, as r²SCAN puts rutile above anatase, and hcp Co above bcc.", "r²SCAN puts Cu's and Ag's filled d levels too high, so such a compound's gap is typically 0.8 to 1.5 eV too narrow, and can close."], "caution": "Some of these results are doubtful; see the notes after them.", "values": {"bulk_modulus_GPa": null, "shear_modulus_GPa": null, "young_modulus_GPa": null, "poisson_ratio": null, "elastically_stable": null, "elastic_constants_GPa": null, "density_g_per_cm3": 6.37}, "measured": ["Measured: density 6.37 g/cm³.", "Measured: density 6.37 g/cm³ (cubic, 298 K)."], "structure": {"cell": {"a": 6.019}, "sites": [["Ag", "6c", 0.25, 0.5, 0], ["P", "2a", 0, 0, 0], ["O", "8e", 0.1488, 0.1488, 0.1488]], "relaxed_in": "r²SCAN", "starting_structure": "a measured one from the Crystallography Open Database"}, "ground_state": {"method": "r²SCAN", "program": "dft", "energy_above_hull_meV_per_atom": 12, "magnetic_order": "none"}, "notes_on_the_results": {"notes": ["A strain of about 1% moves atoms by up to 0.31 Å, too far for the stresses to be taken as linear in it, so there are no reliable elastic constants. The crystal is very soft along that motion, or unstable. Atoms of the site Ag move furthest, one of them roughly along b, under the strain ε₂ = +1%, ε₅ = −1.5%.", "A linear fit to the stresses all the same gives, in GPa, C₁₁ = 120, C₁₂ = 74.6, C₄₄ = 15.7 (atoms relaxed under strains of about 1%). Hill's mean of those gives a bulk modulus of 89.8 GPa and a shear modulus of 18.2 GPa. These numbers may be far off, and don't count as results.", "The remaining notes are on the crystal's structure and ground state.", "The crystal lies 12 meV per atom above another structure of this formula, one built by analogy with a form of Ag₃VO₄, in space group C2/c."]}, "run_times": {"this_property": ["r²SCAN relaxation in a fixed cell for the elastic constants, 2 runs (16 atoms, 256 k-points): 2.0 min (13 steps) and 2.4 min (18 steps) on 16 vCPUs (AMD EPYC)."]}}